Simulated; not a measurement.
{"formula": "K4PbPu3O12", "space_group": "Im-3m", "property": "band gap", "method": {"name": "HSE06, without phonons or spin–orbit coupling", "program": "dft", "known_error": "We have no test on such magnets, and in our tests on four magnetic dioxides of actinides HSE06 missed the measured gap by 0.3 eV on average."}, "notes": ["Whether the gap is direct is left open, since the calculated cell is nearly 4 copies of a smaller one, whose bands it folds together.", "Spin–orbit coupling, which is left out, may narrow this gap.", "In our tests on 186 insulators with lead, it took 0.3 eV off the gap in the median, and up to 1.4.", "HSE06 with spin–orbit coupling isn't set up here for magnets.", "The remaining notes are on the crystal's structure and ground state.", "A partly filled 5f shell has several states in r²SCAN, and a calculation can end in one that is up to 0.1 eV per atom above the lowest, with another gap and another ranking of the magnetic orders.", "r²SCAN puts the filled 5f levels of plutonium too high and the empty ones too low, so the real gap may be much wider than r²SCAN's, as it was by 1.5 to 2 eV in our tests of three dioxides.", "The ground state's two gaps alone don't show whether spin–orbit coupling has inverted the bands.", "r²SCAN can choose the wrong magnetic order, or give one to a crystal that really has none."], "caution": "The crystal's structure or ground state is in some doubt; see the notes after the results.", "structure": {"cell": {"a": 8.621}, "sites": [["K", "8c", 0.25, 0.25, 0.25], ["Pb", "2a", 0, 0, 0], ["Pu", "6b", 0, 0.5, 0.5], ["O", "12d", 0.25, 0, 0.5], ["O", "12e", 0.2797, 0, 0]], "relaxed_in": "r²SCAN", "starting_structure": "a calculated one from the Alexandria database"}, "values": {"band_gap_eV": 2.0, "gap_type": null, "least_direct_gap_eV": null, "band_gap_with_spin_orbit_eV": null}, "ground_state": {"method": "r²SCAN", "program": "dft", "energy_above_hull_meV_per_atom": 24, "band_gap_eV": 0.37, "band_gap_with_spin_orbit_eV": 0.12, "magnetic_order": "ferromagnetic"}, "notes_on_the_results": {"notes": ["The remaining notes are on the crystal's structure and ground state.", "The ground state's moments on plutonium are the spins alone, without the orbital moments that spin–orbit coupling brings. The real moments on plutonium, and their order, may be quite different, or they may vanish."]}, "run_times": {"this_property": ["HSE06 single point with band energies, 2 runs (20 atoms, 3×3×3 k-mesh, bands at 4 k-points, spin-polarised): 2.5 to 3.5 min each on 16 vCPUs (Intel Xeon).", "PBEsol+U single point, 2 runs (20 atoms, 2×2×2 k-mesh, spin-polarised): 10 to 19 s each on 4 vCPUs (Intel Xeon).", "PBEsol+U search for the lowest filling of the orbitals (20 atoms, 2×2×2 k-mesh, spin-polarised, light settings): 3.2 min on 4 vCPUs (Intel Xeon).", "Together these used 1.9 vCPU-hours."]}}